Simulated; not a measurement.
{"formula": "WCo3", "space_group": "Pm-3m", "property": "optical response and colour of a metal", "method": {"name": "r²SCAN", "program": "dft", "known_error": "In our tests on 21 metals, its reflectance near 633 nm missed the measured one by 4 percentage points in the median, but by 19 to 28 in copper, TiN and AuAl₂, and in an earlier test by 38 in VN."}, "notes": ["The spectrum is that of independent particles, without local fields or spin–orbit coupling. The free electrons' damping isn't calculated, but taken as 0.1 eV. The transitions between bands are smeared by 0.1 eV, and their lifetimes, which would smooth peaks and dips, are left out.", "A reflectance is a flat surface's at normal incidence, and the colour is that of its mirror reflection in daylight. They and ε are means over polarisations. The film is free-standing and has that mean ε, and the sunlight is AM1.5G. The sphere is far smaller than the wavelength, and a value for a range is a mean over photon energy. The dip is the lowest clear local minimum from 390 to 750 nm, and its place is only rough.", "These are the figures of the magnetic order that is given, and can change much with that order. The plasma energy and colour can be far off if the moments are false.", "The lowest plasmon is taken as the first energy at which ε₁ rises through zero with an ε₂ under 2, or under 5 if that zero is sharp. The strongest peak of energy loss can lie far higher. Over 8 eV ε₁ often grazes zero, so the plasmon can be many eV wide, and another zero could have counted. Its energy hasn't been tested against measurement.", "The remaining notes are on the crystal's structure and ground state.", "r²SCAN puts the magnetic metals Cr, Fe and Co too low in energy beside many of their compounds, so one that has been made can seem unstable, most of all where that element is among its competing phases.", "r²SCAN can give a metal moments that are too large, or that the real one lacks, and can choose the wrong order."], "structure": {"cell": {"a": 3.565}, "sites": [["W", "1a", 0, 0, 0], ["Co", "3c", 0, 0.5, 0.5]], "relaxed_in": "r²SCAN", "starting_structure": "a calculated one from the Open Quantum Materials Database"}, "values": {"unscreened_plasma_energy_of_free_electrons_eV": 3.52, "lowest_plasmon_eV": 10.57, "interband_onset_eV": null, "reflectance_percent": {"450 nm": 67, "550 nm": 68, "633 nm": 70, "650 nm": 69}, "permittivity_at_633_nm": {"ε1": 5.2, "ε2": 65}, "dip_in_reflectance": {"wavelength_nm": 400, "reflectance_percent": 63}, "interband_ε2": {"0.5 eV": 11, "0.75 eV": 28, "1 eV": 56, "1.25 eV": 52, "1.5 eV": 59, "2 eV": 63, "3 eV": 29, "5 eV": 8.4}, "colour_CIELAB": {"L*": 86, "a*": 0, "b*": 1, "C*": 1}, "sunlight_absorbed_by_an_opaque_piece_percent": 34, "daylight_through_a_10_nm_film_percent": 7, "absorption_of_a_small_sphere_in_water_um2_per_um3": {"400 to 700 nm": 6.6, "700 to 1350 nm": 1.8}, "mean_interband_ε2_from_800_to_2500_nm": 43}, "ground_state": {"method": "r²SCAN", "program": "dft", "energy_above_hull_meV_per_atom": 147, "magnetic_order": "ferromagnetic"}, "notes_on_the_results": {"notes": ["The mean ε₁ first rises through zero at 0.43 eV, but with an ε₂ of 23 that is too damped to count as a plasmon. The lowest zero that is sharp, or has little loss, is the plasmon at 10.57 eV.", "Up to 8 eV, the mean ε₂ of the transitions between bands has local peaks of 66 at 1.9 eV and 5.5 at 7.6 eV. It is already over 1 at 0.3 eV, the lowest energy that is looked at, so no onset is given. A clear window, in which it stays under 1 just above the plasmon, is looked for only where the plasmon lies under 5 eV.", "The absorption of a small sphere of it in water has no strong, clear peak between 0.5 and 5 eV, but rises to 53 μm² per μm³ by 5 eV. The sphere's plasmon needs ε₁ near −3.5 and a small ε₂.", "The remaining notes are on the crystal's structure and ground state.", "Another structure of this formula, a measured one (COD 1524836) in space group P6_3/mmc, lies 59 meV per atom below the crystal."]}, "run_times": {"this_property": ["r²SCAN single point with independent-particle optics (4 atoms, 5,488 k-points, 36 empty bands, spin-polarised): 3.9 min on 4 vCPUs (AMD EPYC)."]}}